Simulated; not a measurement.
{"molecule": "Zr(NH2)2(NMe2)", "what": "The cross section and rate for the ionisation of diamido(dimethylamido)zirconium by electrons, with its polarisability, in the gas", "formula": "C2H10N3Zr", "ligands": {"NH2": "amido", "NMe2": "dimethylamido"}, "about": "Each species is calculated as one molecule in vacuum, in its lowest form found. Molecules are chosen to fill series, and some have never been made.", "series": ["The ions of M(NH2)2(NMe2), in the gas", "The ions of Zr(NMe2)X2, in the gas", "The ions of Zr(NH2)2X, in the gas", "The ions of Zr(NH2)ₙ(NMe2), in the gas", "The ions of Zr(NH2)₃₋ₙ(NMe2)ₙ, in the gas", "The ions of Zr(NH2)2(NMe2)ₙ, in the gas"], "method": {"structure": "The lowest form found of the neutral, a doublet, from starts that the learned potential OrbMol-v2 proposed. It was relaxed in ωB97X-D3(BJ), in PySCF.", "cross_section": "The binary-encounter-Bethe (BEB) model of Kim and Rudd (Phys. Rev. A 50, 3954), a formula with no fitted constant, on the binding and kinetic energies of Hartree–Fock orbitals from PySCF 2.15.1. Those are in def2-TZVP. The level with the largest share (100%) of the orbital that ωB97X-D3(BJ)'s ion lacks is moved to ωB97M-V's vertical ionisation energy, as is any that lies above that, and the others keep Hartree–Fock's energies, which are often too deep. The rates depend strongly on those levels, so they're rougher than the peak. It's the total over all the ions that a collision gives, but leaves out excitation followed by autoionisation. Orbitals of like energies are listed together. Atoms beyond Ne have that basis uncontracted, and SBKJC core potentials, after Huo and Kim (Chem. Phys. Lett. 319, 576). Ionisation from those cores is left out.", "on_G₀W₀'s_levels": "The same sum, on ωB97X-D3(BJ)'s orbitals in that basis, with their binding energies from PySCF's G₀W₀ (density-fitted, by analytic continuation), and with no level moved. Each estimates a band of the photoelectron spectrum, without spin–orbit coupling, though beyond about 20 eV a real band often breaks up into satellites. Levels that DFT puts deeper than 40 eV only keep DFT's energies, and are marked so. A level's make-up is Löwdin's, in the free atoms' orbitals. Each spin has levels of its own, which only roughly stand for the ion's multiplets.", "dipole_and_polarisability": "ωB97M-V without its VV10 term, in PySCF, with all electrons in x2c-TZVPPall and diffuse functions. The polarisability is the electronic part alone, from the dipole in small static fields."}, "checks_against_measurements": ["On 1 measured peak cross section of a transition metal's compound, BEB on Hartree–Fock's levels is off by 0.30 Å² (2.0%), but that is too few to judge. BEB on G₀W₀'s levels is off by 9.7%.", "The rates, and the cross sections away from the peak, aren't checked.", "On 23 measured first photoelectron bands of transition metals' compounds (mostly closed shells), G₀W₀ is off by a mean of 0.25 eV (2.6%) and at most 0.7 eV, which passes the limit of 5% that was set beforehand. Their deeper levels aren't checked.", "On 16 measured polarisabilities (of hydrides, halides, three metallocenes and OsO4), ωB97M-V is off by a mean of 0.31 Å³ (3.6%), which passes the limit of 6% that was set beforehand, as do its trends. It had no case like this one, so this counts as unchecked."], "vertical_ionisation_energy_eV": {"ωB97M-V": 5.56, "PBE0-D3(BJ)": 5.57, "r²SCAN-D4": 5.56, "B2GP-PLYP-D3(BJ)": 5.52, "CCSD(T)": 5.61}, "Hartree–Fock_orbitals_[binding_eV,kinetic_eV,electrons]": [[6.6, 26.2, 1, "moved to the ionisation energy"], [9.1, 38.0, 1], [9.4, 39.9, 1], [10.1, 36.2, 1], [10.4, 37.3, 2], [10.7, 38.1, 1], [12.1, 43.2, 2], [13.5, 44.2, 2], [13.9, 34.0, 2], [14.1, 41.6, 2], [14.6, 27.3, 2], [16.2, 34.4, 2], [16.6, 26.0, 2], [16.8, 34.3, 4], [16.9, 28.6, 2], [22.2, 40.0, 2], [25.8, 36.7, 2], [29.2, 50.2, 4], [31.7, 47.1, 2], [39.0, 42.0, 1], [40.6, 40.1, 5], [67.5, 27.6, 2], [306.1, 436.0, 4], [422.1, 601.9, 6]], "BEB_cross_section_Å²": {"8 eV": 0.736, "10 eV": 1.34, "12 eV": 2.36, "15 eV": 4.18, "20 eV": 7.85, "30 eV": 13.0, "50 eV": 17.2, "70 eV": 18.1, "100 eV": 17.6, "200 eV": 14.0, "500 eV": 8.22, "1000 eV": 4.99}, "its_peak": {"eV": 73, "Å²": 18.2}, "BEB_rate_coefficient_for_Maxwellian_electrons_m³_per_s": {"kT = 2 eV": {"value": 1.9e-15, "with_the_methods'_highest_and_lowest_ionisation_energies": [1.9e-15, 2e-15]}, "kT = 3 eV": {"value": 8.2e-15, "with_the_methods'_highest_and_lowest_ionisation_energies": [8e-15, 8.3e-15]}, "kT = 5 eV": {"value": 3.5e-14, "with_the_methods'_highest_and_lowest_ionisation_energies": [3.4e-14, 3.5e-14]}, "kT = 10 eV": {"value": 1.4e-13, "with_the_methods'_highest_and_lowest_ionisation_energies": [1.4e-13, 1.4e-13]}}, "on_G₀W₀'s_levels": {"G₀W₀_levels_[binding_eV,kinetic_eV,electrons,make-up]": [[5.6, 25.4, 1, "65% Zr 4d, 33% Zr 5s"], [8.4, 40.0, 2, "72% N 2p"], [9.3, 38.3, 2, "87% N 2p"], [9.5, 38.1, 2, "82% N 2p"], [11.0, 44.9, 2, "46% N 2p"], [12.1, 46.2, 2, "68% N 2p"], [12.7, 42.6, 2, "68% N 2p"], [13.1, 33.8, 2, "52% C 2p, 34% H 1s"], [13.9, 28.0, 2, "59% C 2p, 38% H 1s"], [15.1, 35.7, 2, "43% C 2p, 33% N 2p"], [15.4, 26.3, 2, "52% C 2p, 26% H 1s"], [15.7, 34.3, 4, "54% N 2p, 29% H 1s"], [15.8, 29.7, 1, "36% C 2p, 31% N 2p"], [15.8, 30.3, 1, "35% N 2p, 31% C 2p"], [19.8, 41.0, 2, "32% H 1s, 23% C 2p"], [22.9, 37.9, 2, "48% C 2s, 31% H 1s"], [25.3, 50.8, 4, "60% N 2s, 30% H 1s"], [27.0, 47.7, 2, "40% N 2s, 27% C 2s"], [34.8, 41.5, 1, "99% Zr 4p"], [35.8, 40.1, 5, "95% Zr 4p"], [59.4, 27.7, 2, "96% Zr 4s", "DFT's"], [280.1, 435.5, 4, "99% C 1s", "DFT's"], [391.1, 601.4, 6, "100% N 1s", "DFT's"]], "BEB_cross_section_Å²": {"8 eV": 0.748, "10 eV": 1.69, "12 eV": 3.06, "15 eV": 5.43, "20 eV": 9.78, "30 eV": 15.5, "50 eV": 20.0, "70 eV": 20.8, "100 eV": 20.0, "200 eV": 15.7, "500 eV": 9.16, "1000 eV": 5.54}, "its_peak": {"eV": 70, "Å²": 20.8}, "BEB_rate_coefficient_for_Maxwellian_electrons_m³_per_s": {"kT = 2 eV": 2.3e-15, "kT = 3 eV": 1e-14, "kT = 5 eV": 4.3e-14, "kT = 10 eV": 1.7e-13}, "agreement": "Its first level, at 5.57 eV, is within 1% of ωB97M-V's vertical ionisation energy. Its peak is 15% above that on Hartree–Fock's levels, and its rate at kT = 3 eV is 23% above theirs."}, "in_ωB97M-V": {"dipole_moment_D": 0.3, "mean_polarisability_Å³": 16.7}, "atoms_in_ωB97X-D3(BJ)_Å": "Zr 0.000 0.000 0.000; N 1.808 0.109 -0.961; H 2.041 -0.279 -1.867; H 2.636 0.572 -0.607; N -0.251 0.919 1.815; H -1.098 0.950 2.370; H 0.462 1.432 2.321; C -1.431 -1.691 -2.121; N -1.536 -1.020 -0.842; C -2.839 -1.146 -0.224; H -1.612 -2.780 -2.032; H -2.149 -1.288 -2.861; H -0.418 -1.561 -2.541; H -2.857 -0.616 0.745; H -3.640 -0.711 -0.852; H -3.102 -2.203 -0.025", "run_times": ["ωB97X-D3(BJ) relaxations of a neutral species, with its vibrations, and its single points in four functionals and with spin–orbit coupling, and its ions at that structure, its Hartree–Fock orbitals and its dipole in small fields, in PySCF (16 atoms): 1,166 s on 8 vCPUs (AMD EPYC).", "ωB97X-D3(BJ) single points of a neutral and its cation, with the neutral's Hartree–Fock orbitals and G0W0 levels, in PySCF (16 atoms): 126 s on 8 vCPUs (Intel Xeon)."]}